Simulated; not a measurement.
{"formula": "Fr2KLaI6", "space_group": "Fm-3m", "property": "refractive index and optical absorption", "method": {"name": "r²SCAN+rVV10 by independent particles, moved to HSE06's gap, without excitons, local fields, phonons or spin–orbit coupling", "program": "dft", "known_error": "In our tests on 54 crystals with direct gaps over 1.2 eV, it missed the refractive index measured below the gap by 3% on average, while Abbe numbers were about a quarter too high, and absorption near the edge was often only half the measured."}, "notes": ["If p, d or f levels of I form a band edge, spin–orbit coupling mixes them, which can brighten a weak or forbidden transition, though not one that parity forbids. r²SCAN+rVV10 misplaces the f levels of La, so the transitions from or to them are unreliable.", "The onsets rest on HSE06's gap, which is too narrow in such halides, and leave out excitons, which lower a real edge and so take back part of that error. In our tests on five, that gap lay from 1.5 eV under the measured edge of absorption to 0.3 above it.", "The remaining notes are on the crystal's structure and ground state.", "Nearly all the compounds of Fr from which the hull is built are copies of like elements' compounds, so a missing competing phase is likelier than usual.", "The gap of a halide in r²SCAN+rVV10 is typically 25 to 35% too narrow, by our tests.", "With spin–orbit coupling a gap in r²SCAN+rVV10 is usually too narrow, so it needn't be nearer the real one than the gap without."], "caution": "Some of these results are doubtful; see the notes after them.", "structure": {"cell": {"a": 12.792}, "sites": [["Fr", "8c", 0.25, 0.25, 0.25], ["K", "4a", 0, 0, 0], ["La", "4b", 0.5, 0.5, 0.5], ["I", "24e", 0.2558, 0, 0]], "relaxed_in": "r²SCAN+rVV10", "starting_structure": "a guess, made by putting other elements into another crystal's structure, with its cell estimated from like compounds, by learned potentials and a fit to DFT's volumes"}, "values": {"refractive_index_at_long_wavelengths": 1.82, "electronic_permittivity": 3.31, "refractive_index_at_589_nm": 1.88, "abbe_number": 21, "onset_of_direct_absorption_at_1_per_μm_eV": 4.46, "onset_above_band_gap_eV": 0.07, "onset_of_direct_absorption_at_10_per_μm_eV": 4.68, "direct_absorption_at_589_nm_per_μm": 0, "efficiency_of_an_ideal_solar_cell_0.5_μm_thick_by_direct_absorption_percent": 0.0}, "ground_state": {"method": "r²SCAN+rVV10", "program": "dft", "energy_above_hull_meV_per_atom": 53, "magnetic_order": "none"}, "notes_on_the_results": {"notes": ["Every transition is moved up by 0.60 eV, which makes the least direct gap 4.40 eV, as in HSE06. That is also its band gap.", "The transition across r²SCAN+rVV10's least direct gap, at Γ, is forbidden or nearly so: its Kane energy 2|p|²/m is under 0.01 eV. The first transition at that point whose mean Kane energy is 1 eV or more lies 0.12 eV higher.", "Up to 11 eV, the mean ε₂, smoothed by 0.1 eV, has peaks of 4.8 at 5.1 eV, 6.7 at 7.1 eV and 3.5 at 9.1 eV.", "Spin–orbit coupling, which is left out, narrows the least direct gap by 0.24 eV, and may move the onsets by as much."]}, "run_times": {"this_property": ["HSE06 single point with band energies (10 atoms, 2×2×2 k-mesh, bands at 1 k-point): 11 s on 32 vCPUs (Intel Xeon).", "r²SCAN+rVV10 single point with independent-particle optics, 2 runs (10 atoms, 3×3×3 k-mesh): 86 s (1 k-point for the optics, 49 empty bands) and 3.3 min (97 empty bands, k·p interpolation between the k-points) on 4 vCPUs (Intel Xeon).", "Together these used 25 vCPU-minutes."]}}